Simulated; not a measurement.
{"formula": "Sn2P2Se6", "space_group": "P2_1/c", "property": "point defect", "of": {"defect": "Sn vacancy"}, "method": {"name": "r²SCAN+rVV10 supercell at one k-point, searched from several starting structures in PBEsol, corrected for its size, and set against HSE06's band edges", "program": "VASP 6.6.1, with our DFT code for the band edges and the permittivity, and pydefect 0.10.1 for the correction"}, "notes": ["Charges from +2 to −2 were calculated, in a supercell of 60 atoms whose images lie 10.3 Å apart. There, at one mean-value k-point, away from Γ, VASP relaxed 14 defect structures with PBEsol, and then, with r²SCAN+rVV10, the best at each charge that the defect held. A relaxation stops, often at its first step in the second functional, once it is predicted to gain under 4 meV more in the first or 8 meV in the second, and that gain is counted. One that runs out of steps may have up to 50 meV left. The size correction (after Kumagai and Oba) uses a static permittivity of 29 to 60 by axis.", "The remaining notes are on the crystal's structure and ground state.", "The gap in r²SCAN+rVV10 is typically 20 to 30% too narrow, by our tests."], "caution": "Some of these results are doubtful; see the notes after them.", "structure": {"cell": {"a": 6.852, "b": 7.673, "c": 11.909, "beta": 124.36}, "sites": [["Sn", "4e", 0.2482, 0.128, 0.2891], ["P", "4e", 0.1224, 0.6062, 0.0673], ["Se", "4e", 0.1048, 0.1881, 0.9412], ["Se", "4e", 0.2912, 0.6985, 0.9646], ["Se", "4e", 0.3783, 0.0065, 0.7669]], "relaxed_in": "r²SCAN+rVV10", "starting_structure": "a measured one from the Crystallography Open Database"}, "values": {"stable_charges": null, "transition_levels": null, "formation_energy_with_fermi_level_at_valence_band_top_eV": null, "formation_energy_with_fermi_level_in_mid_gap_eV": null}, "ground_state": {"method": "r²SCAN+rVV10", "program": "our DFT code", "energy_above_hull_meV_per_atom": 12, "magnetic_order": "none"}, "notes_on_the_results": {"notes": ["The band edges are HSE06's, by our DFT code, 1.7 eV apart. Aligned by the mean electrostatic potential, HSE06's valence-band top lies 0.19 eV below r²SCAN+rVV10's, and its conduction-band bottom 0.17 eV above r²SCAN+rVV10's, whose gap is 1.35 eV with the supercell's settings. These values leave out spin–orbit coupling, which narrows the ground state's gap by 0.03 eV. Unless it is said below, a deep level stays put while those edges move, so its depth changes by that edge's shift.", "The defect's levels aren't settled, since at a charge of +2 the whole cell rearranged. Started from the same rearrangement, the perfect supercell gains nothing that matters in PBEsol, so the rearrangement is the defect's own, and reaches too far for this cell.", "The study goes on without counting those runs of the defect, so none of the numbers below is settled. That leaves no calculated state at a charge of +2, though one there may be stable. It may lie far lower, so any formation energy below may be far too high, and any charge beyond those that were calculated is a guess. As the Fermi level rises through the gap, the defect's charge goes from 0 to −1, then −2. (0/−1) isn't settled: at a charge of 0, a further hole may well be held like the one before it, but this method can't show by how much. (−1/−2) isn't settled: at a charge of −1, its hole might trap itself in so polar a crystal, and no distortion that would trap it was calculated. It isn't known whether the defect can turn positive.", "At a charge of −2, its 7 nearest Se (at first 2.87 to 3.46 Å away) move by up to 0.2 Å outwards and 0.1 Å inwards, and one Se and one Sn have formed a bond of 2.93 Å.", "Formation energy, not settled: 0.08 eV with the Fermi level in mid-gap (1.77 eV or less at the valence-band top and −1.63 eV at the conduction-band bottom), under the conditions of growth that favour the defect most, with a chemical potential, counted from the element at 0 K, of −0.94 eV for Sn, in equilibrium with elemental P, solid SnSe₂ from the Materials Project and solid SnP₂Se₆ (structure by analogy). Where the energy is below zero, the defect would form until it had moved the Fermi level. These energies put the crystal 12 meV per atom above its competing phases of other formulas, which is within the functional's error, so it is taken as level with them, which narrows the chemical potentials' range or fixes them.", "At a charge of +2 at least one starting structure didn't settle, or rearranged the whole cell, and is left out.", "These further numbers aren't settled. A state at a charge of −1 isn't counted, since a carrier might trap itself more deeply. A state at a charge of 0 isn't counted, since some of the charge is in a band. A state at a charge of +2 isn't counted, since the whole cell rearranged. If they are counted, then by r²SCAN+rVV10's own states, at +2, 0, −1 and −2, (−1/−2) lies 0.15 eV inside the valence band, (0/−1) lies 0.15 eV inside the valence band and (+2/−2) lies 0.19 eV above the valence-band top. A carrier in a wide orbital is counted from its band edge there, and moves with it from r²SCAN to HSE06. The energy of so spread a hole depends on the cell. At its one k-point, the perfect crystal's highest filled level lies 0.25 eV below the valence-band top.", "Another form of this crystal is 2 meV per atom lower, so this one may be unstable to a distortion that this supercell can't hold."], "on_the_method": {"known_error": "This sort of defect wasn't checked systematically, but donors' levels deeper than 0.1 eV were 0.4 eV from measured ones on average, and anion vacancies' 0.6 eV; formation energies were 0.5 eV off for Schottky and Frenkel pairs, nearly all in halides, and a like calculation of neutral oxygen vacancies was 0.8 eV off."}}, "run_times": {"this_property": ["Our DFT code, r²SCAN single point (20 atoms, 24 k-points): 20 s on 4 vCPUs (AMD EPYC).", "Our DFT code, r²SCAN single point (20 atoms, 72 k-points): 13 s on 16 vCPUs (AMD EPYC).", "Our DFT code, r²SCAN single point with band energies, 3 runs (20 atoms, 24 k-points): from 14 s (bands at 44 k-points) to 22 s (bands at 71 k-points) on 16 vCPUs (AMD EPYC), summing to 52 s.", "Our DFT code, HSE06 single point with band energies (20 atoms, 36 k-points, bands at 6 k-points): 5.8 min on 32 vCPUs (AMD EPYC).", "Our DFT code, r²SCAN single point with band energies (20 atoms, 36 k-points, bands at 4 k-points): 24 s on 4 vCPUs (AMD EPYC).", "Our DFT code, r²SCAN DFPT Γ-point phonons, permittivity and Born charges with their ground state (20 atoms, 36 k-points, further k-points of its own for the field's response): 3.4 min on 16 vCPUs (AMD EPYC).", "Our DFT code, r²SCAN DFPT Γ-point phonons with their ground state (20 atoms, 120 k-points): 3.2 min on 16 vCPUs (AMD EPYC).", "pydefect, finite-size charge corrections, 14 runs: 2 to 3 s each on 4 vCPUs (AMD EPYC), summing to 30 s.", "Its runs, timed or not, include those on the perfect crystal, and any on an element, but not those behind its hull of competing phases."]}}